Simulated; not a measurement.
{"formula": "La2WTe6O18", "space_group": "P3c1", "property": "relaxed structure and formation energy", "method": {"name": "r²SCAN+rVV10", "program": "our DFT code", "known_error": "On layered crystals in our tests, it missed measured formation enthalpies by 0.08 eV per atom and volumes by 1.9% on average. Its competing phases and elements may have used any of our builds. Put on one zero, their energies agreed within 0.13 meV per atom in nine of ten, but about one magnetic run in fifty ended in another state."}, "notes": ["A learned potential took the relaxation's first steps, and DFT finished it. No distortion of lower symmetry was looked for, except any that an order of spins or orbitals brings, so the crystal may be unstable against one.", "The values with spin–orbit coupling rest on a further run, with no atom moved. All the others leave it out. In our tests on six compounds, our DFT code and VASP differed by 0.01 eV per atom on average in the coupling's effect on the formation energy.", "The hull is built from a list of measured and predicted phases of these elements, in the same method. Most of those were relaxed by a learned potential and then loosely by DFT, which in a few left the potential's cell as it was.", "In our tests the cohesive energies of 22 transition metals missed by 0.4 eV per atom on average, and a compound carries its elements' errors in proportion.", "A label such as La1 counts that element's sites, in the structure's order.", "Our list of phases has no other structure of this formula, so none was compared.", "The relaxed crystal is itself among the listed phases, one from the Materials Project.", "The gap in r²SCAN+rVV10 is typically 20 to 30% too narrow, by our tests."], "structure": {"cell": {"a": 6.794, "c": 20.144}, "sites": [["La", "2a", 0, 0, 0], ["La", "2b", "1/3", "2/3", 0.0136], ["W", "2c", "2/3", "1/3", 0.0349], ["Te", "6d", 0.0307, 0.3339, 0.1717], ["Te", "6d", 0.0344, 0.3324, 0.8416], ["O", "2a", 0, 0, 0.3497], ["O", "2b", "1/3", "2/3", 0.1544], ["O", "2c", "2/3", "1/3", 0.1243], ["O", "6d", 0.0482, 0.2979, 0.0803], ["O", "6d", 0.0918, 0.4295, 0.3166], ["O", "6d", 0.0949, 0.3624, 0.9316], ["O", "6d", 0.2414, 0.0044, 0.6953], ["O", "6d", 0.4228, 0.0848, 0.5044]], "relaxed_in": "r²SCAN+rVV10", "before_relaxation": {"source": "a calculated one from the Alexandria database", "space_group": "P3c1", "cell": {"a": 6.91, "c": 20.647}, "sites": [["La", "2a", 0, 0, 0], ["La", "2b", "1/3", "2/3", 0.01], ["W", "2c", "2/3", "1/3", 0.0339], ["Te", "6d", 0.0352, 0.333, 0.1678], ["Te", "6d", 0.0425, 0.3321, 0.8413], ["O", "2a", 0, 0, 0.3502], ["O", "2b", "1/3", "2/3", 0.1513], ["O", "2c", "2/3", "1/3", 0.1229], ["O", "6d", 0.0514, 0.2975, 0.0773], ["O", "6d", 0.0836, 0.429, 0.3167], ["O", "6d", 0.097, 0.3619, 0.9306], ["O", "6d", 0.2446, 0.0076, 0.692], ["O", "6d", 0.4217, 0.082, 0.5038]]}}, "values": {"formation_energy_eV_per_atom": -1.883, "energy_above_hull_meV_per_atom": 3, "cohesive_energy_eV_per_atom": 4.96, "band_gap_eV": 2.98, "gap_is_direct": false, "least_direct_gap_eV": 3.06, "density_g_per_cm3": 6.25, "volume_Å3_per_atom": 14.91, "magnetic_order": "none", "formation_energy_with_spin_orbit_eV_per_atom": -1.868, "band_gap_with_spin_orbit_eV": 2.94, "least_direct_gap_with_spin_orbit_eV": 3.03, "dimensions_of_bonding": 2, "is_polar": true, "nearest_neighbours_Å": {"W–O": 1.78, "Te–O": 1.85, "La–O": 2.48}, "neighbours": {"La1": "10 O (9 at 2.48 to 2.63 and 1 at 3.03 Å)", "La2": "10 O at 2.51 to 2.84 Å", "W": "4 O (3 at 1.78 and 1 at 1.80 Å) [WO₄ tetrahedron]", "Te1": "4 O at 1.87 to 2.19 Å", "Te2": "4 O (2 at 1.85 to 1.89 and 2 at 2.13 to 2.16 Å, the nearest two 95° apart)", "O1": "3 Te at 2.16 Å and 1 La at 3.03 Å", "O2": "3 Te at 2.19 Å and 1 La at 2.84 Å", "O3": "1 W at 1.80 Å", "O4 and O6": "1 Te at 1.85 to 1.87 Å and 2 La at 2.48 to 2.64 Å", "O5": "2 Te at 1.89 and 2.13 Å (137° apart)", "O7": "2 Te at 1.91 and 2.12 Å (138° apart)", "O8": "1 W at 1.78 Å and 2 La at 2.60 and 2.63 Å"}, "shortest_distances_of_other_pairs_Å": {"La–La": 3.93, "La–W": 3.95}, "lowest_mixture_of_other_formulas": [{"formula": "La2W2O7(TeO3)2", "space_group": "P-1", "share_of_atoms": 0.352, "formation_energy_eV_per_atom": -2.477, "structure_is_by_analogy": true}, {"formula": "TeO2", "space_group": "P4_32_12", "share_of_atoms": 0.333, "formation_energy_eV_per_atom": -1.121, "structure_is_from": "the Materials Project"}, {"formula": "La2Te4O11", "space_group": "C2/c", "share_of_atoms": 0.315, "formation_energy_eV_per_atom": -2.036, "structure_is_from": "the Materials Project"}], "energy_above_that_mixture_meV_per_atom": 3}, "notes_on_the_results": {"notes": ["Through its 10 O, each La shares faces with 3 La, edges with 3 Te, and corners with 3 W and 3 Te. Through its 4 O, W shares corners with 6 La. Through its 4 O, each Te shares an edge with 1 La, and corners with 1 La and 4 Te (Te–O–Te 118 to 138°).", "The strongest bonds, judged by their lengths, form layers, and the shortest contact between those is Te–O at 2.97 Å.", "The formation energy is relative to double hcp La, bcc W, trigonal Te and O₂ molecules.", "No moments survive from a start with parallel spins.", "The band gap is indirect, from K to M. The least direct gap lies at M."]}, "run_times": {"relaxation_and_ground_state": ["The learned potential PET-MAD, first guess at the structure, which DFT may not use (54 atoms): 23 s on 4 vCPUs (Intel Xeon).", "Our DFT code, r²SCAN+rVV10 single point (54 atoms, 36 k-points, spin-polarised): 31 s on 16 vCPUs (AMD EPYC).", "Our DFT code, r²SCAN+rVV10 single point (54 atoms, 9 k-points): 23 s on 4 vCPUs (AMD EPYC).", "Our DFT code, r²SCAN+rVV10 relaxation, 2 runs (54 atoms): 26 s (72 k-points, 2 steps) and 2.2 min (36 k-points, 9 steps) on 16 vCPUs.", "Our DFT code, r²SCAN+rVV10 single point with band energies, 2 runs (54 atoms, 36 k-points): 31 s (bands at 15 k-points) and 33 s (bands at 11 k-points) on 16 vCPUs (AMD EPYC).", "Our DFT code, r²SCAN+rVV10+SOC single point with band energies (54 atoms, 9 k-points, bands at 7 k-points): 50 s on 16 vCPUs (AMD EPYC).", "Together these used 84 vCPU-minutes."]}}